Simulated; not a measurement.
{"material": "amorphous In₆₄W₂₀Ga₉Sn₇ oxide", "family": "amorphous oxide semiconductors", "design": {"base": "In", "second": "W", "second_percent": 20, "third": "Sn", "third_percent": 7, "fourth": "Ga", "fourth_percent": 9}, "nominal_atomic_percent": {"Ga": 3.17, "In": 22.57, "O": 64.73, "Sn": 2.47, "W": 7.05}, "method": "One cell of this glass, which learned potentials quenched from the melt and DFT then relaxed. One cell's values scatter about the glass's. Springs kept the hot anions from pairing. So fast a quench leaves more disorder than a real glass has, and the composition may really crystallise or unmix. VASP then calculated the cells in r²SCAN+rVV10 at one k-point, without spin. A cell counts as relaxed if no force is over 0.15 eV/Å. A learned potential proposes how the ions follow a strain or a field, and directions in which it slides are pinned. That can leave one cell's modulus a fifth too high. The moduli are Voigt's averages, an upper bound. Neighbours are counted within 1.32 times the cation's usual distance to its three nearest anions, and their means are over the cations. The mean bond length averages each kind of bond's median. The formation energy is from the elements' crystals and molecules, whose runs had their own cutoff and k-meshes, with no correction. The electrons' responses are plain r²SCAN's. The spectrum is of independent electrons on a finer mesh, with the empty bands raised by HSE06's shift. Tauc's line is fitted where α is 30,000 to 200,000 per cm, and no gap is given where it ends well below the cells' lowest transitions. The index is at 633 nm, from ε∞ in a finite field, with that spectrum's dispersion.", "check_against_measurements": {"summary": "Against measurements on dense films and bulk glasses of oxides and oxynitrides, this method's mean error, and its root-mean-square error in a change, were: density 1% low and 5% (45 cases); Young's modulus 18% low and 21% (29 cases); index 1% high and 3% (34 cases); dielectric constant κ 3% low and 37% (76 cases); Tauc gap 13% low and 23% (31 cases, and 1 with no value). Over amorphous materials of all sorts, they were 1% high and 2% for 50 bond lengths, and 1% high and 13% for 53 coordination numbers. No formation energy or thermal conductivity was compared.", "properties": {"density": {"bar": "met", "least_change_taken_as_resolved": "12%"}, "Young's modulus": {"bar": "missed, with an error in a change of 21% (23% among films), against a bar of 11% and 64% for predicting no change", "least_change_taken_as_resolved": "26%"}, "refractive index": {"bar": "missed, with an error in a change of 4.1% among films, against a bar of 3.5% and 19% for predicting no change", "least_change_taken_as_resolved": "7%"}, "dielectric constant κ": {"bar": "missed, with an error in a change of 37% (45% among films), against a bar of 15% and 90% for predicting no change", "least_change_taken_as_resolved": "57%"}, "mean bond length": {"bar": "missed, with an error in a change of 2.7% among films, against a bar of 2% and 22% for predicting no change", "least_change_taken_as_resolved": "4%"}, "mean coordination number": {"bar": "missed, with an error in a change of 13% (15% among films), against a bar of 10% and 69% for predicting no change", "least_change_taken_as_resolved": "17%"}}}, "atoms_in_the_cell": {"Ga": 3, "In": 23, "O": 66, "Sn": 3, "W": 7}, "density_g_per_cm3": 6.694, "youngs_modulus_gpa": 102.799, "mean_coordination": 5.389, "mean_bond_length_angstrom": 2.062, "formation_energy_ev_per_atom": -1.925, "bulk_modulus_gpa": 88.613, "shear_modulus_gpa": 39.337, "failures": [], "structure_from_the_learned_potential": {"cubic_cell_side_angstrom": 11.153, "positions_angstrom": {"Ga": [[8.825, 10.775, 8.973], [2.432, 8.239, 7.852], [9.754, 9.303, 3.823]], "In": [[2.773, 6.134, 2.006], [0.87, 5.073, 7.486], [2.29, 1.205, 1.074], [10.054, 0.902, 2.848], [7.643, 7.123, 2.775], [0.722, 2.718, 4.674], [10.879, 6.201, 4.199], [3.263, 4.005, 10.616], [8.086, 2.577, 8.431], [0.22, 3.662, 1.636], [3.574, 4.409, 5.035], [5.26, 2.201, 2.361], [3.166, 2.39, 7.661], [8.124, 9.654, 0.922], [7.367, 7.768, 8.922], [8.224, 2.035, 0.428], [8.49, 3.715, 3.756], [6.084, 2.454, 5.458], [4.715, 5.451, 7.976], [5.309, 0.675, 10.286], [4.732, 9.795, 1.925], [9.279, 0.673, 6.025], [4.114, 7.987, 10.555]], "O": [[3.263, 9.784, 7.044], [9.772, 1.202, 8.158], [6.455, 5.876, 1.756], [0.91, 9.686, 6.973], [9.012, 5.689, 3.45], [10.703, 11.032, 9.963], [5.218, 4.355, 9.676], [0.75, 4.495, 3.567], [4.738, 3.52, 6.781], [7.504, 0.951, 9.614], [5.159, 8.536, 6.229], [9.832, 2.301, 4.659], [2.216, 9.976, 4.285], [6.409, 9.668, 8.114], [2.168, 9.066, 9.594], [7.433, 4.267, 5.524], [4.697, 0.657, 8.209], [8.885, 7.328, 7.447], [9.118, 0.25, 1.108], [2.699, 4.317, 8.581], [3.566, 1.888, 10.674], [0.177, 3.197, 8.205], [3.917, 6.049, 0.233], [6.062, 6.883, 10.402], [10.317, 5.305, 6.097], [3.801, 7.296, 8.62], [10.777, 8.546, 9.118], [5.69, 0.025, 5.674], [9.16, 8.41, 2.344], [8.237, 9.378, 10.036], [1.19, 7.216, 2.988], [4.907, 9.878, 10.925], [2.115, 4.308, 1.153], [3.989, 5.984, 3.679], [0.174, 8.378, 0.541], [4.37, 2.789, 4.141], [3.92, 6.212, 6.116], [11.005, 5.493, 9.32], [8.898, 10.841, 4.241], [8.686, 6.616, 10.232], [10.322, 8.104, 5.064], [9.233, 10.046, 7.266], [0.434, 0.677, 5.537], [3.03, 0.997, 6.015], [6.987, 2.308, 3.547], [8.578, 4.528, 8.408], [3.925, 0.521, 2.211], [9.555, 2.923, 10.148], [6.579, 6.308, 7.562], [9.426, 2.816, 2.013], [0.905, 1.824, 2.648], [1.645, 1.119, 8.593], [1.085, 7.165, 7.177], [0.759, 2.254, 10.953], [7.557, 4.272, 11.004], [6.584, 6.936, 4.576], [7.541, 1.654, 6.701], [5.013, 3.871, 1.045], [6.563, 8.871, 1.965], [11.147, 10.179, 2.994], [1.502, 10.498, 0.656], [4.419, 8.616, 3.736], [1.904, 3.662, 6.092], [10.202, 5.093, 0.697], [3.113, 8.365, 1.432], [6.348, 1.259, 0.849]], "Sn": [[1.372, 9.054, 2.204], [8.308, 5.568, 6.701], [10.483, 8.407, 7.066]], "W": [[0.547, 9.467, 10.336], [1.896, 10.767, 5.813], [9.528, 5.073, 10.2], [4.888, 7.364, 4.876], [0.128, 1.811, 9.27], [5.127, 10.349, 7.095], [5.99, 5.184, 0.158]]}}, "structure_relaxed_by_dft": {"cubic_cell_side_angstrom": 11.124, "positions_angstrom": {"Ga": [[8.782, 10.757, 8.938], [2.441, 8.217, 7.834], [9.72, 9.283, 3.811]], "In": [[2.785, 6.13, 2.015], [0.873, 5.056, 7.477], [2.269, 1.208, 1.059], [10.018, 0.914, 2.836], [7.618, 7.101, 2.783], [0.714, 2.703, 4.677], [10.878, 6.192, 4.213], [3.264, 3.993, 10.6], [8.028, 2.593, 8.397], [0.215, 3.667, 1.632], [3.546, 4.391, 5.008], [5.241, 2.183, 2.35], [3.159, 2.37, 7.657], [8.114, 9.626, 0.922], [7.334, 7.76, 8.883], [8.189, 2.04, 0.425], [8.456, 3.718, 3.745], [6.05, 2.428, 5.436], [4.688, 5.422, 7.951], [5.298, 0.677, 10.247], [4.735, 9.779, 1.933], [9.231, 0.678, 6.001], [4.104, 7.979, 10.539]], "O": [[3.265, 9.763, 7.018], [9.716, 1.228, 8.127], [6.497, 5.773, 1.786], [0.908, 9.676, 6.971], [8.997, 5.692, 3.493], [10.666, 11.004, 9.921], [5.236, 4.331, 9.647], [0.768, 4.487, 3.575], [4.716, 3.511, 6.755], [7.459, 0.966, 9.591], [5.174, 8.517, 6.241], [9.792, 2.311, 4.661], [2.206, 9.912, 4.261], [6.426, 9.679, 8.085], [2.174, 9.044, 9.577], [7.414, 4.221, 5.533], [4.683, 0.673, 8.173], [8.833, 7.339, 7.391], [9.096, 0.258, 1.089], [2.706, 4.311, 8.571], [3.565, 1.882, 10.639], [0.178, 3.179, 8.156], [3.939, 6.033, 0.243], [6.064, 6.876, 10.415], [10.299, 5.305, 6.1], [3.814, 7.275, 8.609], [10.748, 8.5, 9.097], [5.653, 0.03, 5.609], [9.145, 8.375, 2.326], [8.215, 9.356, 10.012], [1.213, 7.203, 3.009], [4.897, 9.865, 10.903], [2.095, 4.339, 1.142], [4.03, 5.953, 3.662], [0.195, 8.333, 0.56], [4.345, 2.773, 4.113], [3.867, 6.214, 6.096], [10.997, 5.475, 9.31], [8.843, 10.821, 4.211], [8.661, 6.619, 10.174], [10.325, 8.098, 5.052], [9.216, 10.029, 7.235], [0.408, 0.657, 5.505], [3.012, 0.996, 5.987], [6.971, 2.293, 3.528], [8.573, 4.529, 8.373], [3.888, 0.512, 2.214], [9.545, 2.921, 10.116], [6.544, 6.283, 7.547], [9.393, 2.827, 2.005], [0.903, 1.831, 2.644], [1.634, 1.098, 8.561], [1.093, 7.144, 7.151], [0.763, 2.267, 10.92], [7.555, 4.251, 10.952], [6.603, 6.895, 4.617], [7.477, 1.614, 6.696], [4.986, 3.844, 1.033], [6.544, 8.819, 1.946], [11.106, 10.173, 2.968], [1.49, 10.471, 0.643], [4.439, 8.573, 3.73], [1.902, 3.639, 6.09], [10.156, 5.1, 0.71], [3.119, 8.35, 1.435], [6.327, 1.227, 0.857]], "Sn": [[1.386, 9.045, 2.226], [8.276, 5.568, 6.666], [10.46, 8.385, 7.053]], "W": [[0.542, 9.43, 10.32], [1.884, 10.733, 5.789], [9.496, 5.066, 10.173], [4.893, 7.332, 4.89], [0.109, 1.801, 9.241], [5.126, 10.333, 7.054], [5.976, 5.173, 0.162]]}}, "run_times": ["melt and quench on the learned potential PET-MAD-S 1.6 (with VASP's single points, to correct its pressure), 6 runs (99 to 103 atoms): 3,416 to 5,246 s each on 16 vCPUs (AMD EPYC).", "r²SCAN+rVV10 relaxation in VASP, 6 runs (99 to 103 atoms): 2,706 to 10,161 s each on 16 vCPUs (AMD EPYC, Intel Xeon).", "r²SCAN response to a field in VASP, 4 runs (99 to 102 atoms): 2,160 to 5,458 s each on 16 vCPUs (AMD EPYC, Intel Xeon).", "r²SCAN+rVV10 force constants in VASP, 4 runs (99 to 102 atoms): 1,559 to 2,104 s each on 16 vCPUs (AMD EPYC).", "r²SCAN+rVV10 elastic constants in VASP, 6 runs (99 to 103 atoms): 3,116 to 5,990 s each on 16 vCPUs (AMD EPYC, Intel Xeon).", "HSE06 levels in VASP, 4 runs (99 to 102 atoms): 333 to 510 s each on 16 vCPUs (AMD EPYC).", "r²SCAN optical spectrum in VASP, 4 runs (99 to 102 atoms): 1,555 to 2,737 s each on 16 vCPUs (AMD EPYC)."]}